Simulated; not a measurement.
{"formula": "CsMoF4", "space_group": "P2_1/c", "property": "refractive index and optical absorption", "method": {"name": "r²SCAN+U by independent particles, moved to HSE06's gap, without excitons, local fields, phonons or spin–orbit coupling", "program": "dft", "known_error": "We have no test on magnets, and in our tests on 54 other crystals with direct gaps over 1.2 eV, it missed the refractive index measured below the gap by 3% on average."}, "notes": ["In a magnet one shift for all transitions is crude, and those within an ion's own shell, which colour many such crystals, are missing.", "The onsets share the error of HSE06's gap. In our one test on a magnet of a 4d or 5d metal HSE06's gap was about 2 eV wider than the measured one, and in 44 magnetic insulators of 3d metals it missed by 0.7 eV on average.", "Coordinates of k are in the reciprocal axes of the conventional cell.", "The remaining notes are on the crystal's structure and ground state.", "The gap in r²SCAN+U may be too narrow, but a U on Mo or W can also open a gap in a crystal that is really a metal.", "r²SCAN+U can choose the wrong magnetic order, or give one to a crystal that really has none."], "structure": {"cell": {"a": 6.868, "b": 5.684, "c": 5.584, "beta": 91.19}, "sites": [["Cs", "2a", 0, 0, 0], ["Mo", "2d", 0.5, 0, 0.5], ["F", "4e", 0.2055, 0.0333, 0.5069], ["F", "4e", 0.4654, 0.6818, 0.6787]], "relaxed_in": "r²SCAN+U (U = 2.7 eV on Mo)", "starting_structure": "a calculated one from the Alexandria database"}, "values": {"refractive_index_at_long_wavelengths": 1.6, "electronic_permittivity": 2.56, "refractive_index_at_589_nm": 1.62, "refractive_index_at_589_nm_by_polarisation": {"nearly perpendicular to the ab plane": 1.61, "along b": 1.61, "at 5° from a": 1.63}, "birefringence_at_long_wavelengths": 0.019, "birefringence_at_589_nm": 0.018, "abbe_number": 51, "onset_of_direct_absorption_at_1_per_μm_eV": 4.79, "onset_above_band_gap_eV": 1.13, "onset_of_direct_absorption_at_10_per_μm_eV": 4.85, "direct_absorption_at_589_nm_per_μm": 0, "efficiency_of_an_ideal_solar_cell_0.5_μm_thick_by_direct_absorption_percent": 0.0}, "ground_state": {"method": "r²SCAN+U", "program": "dft", "energy_above_hull_meV_per_atom": 0, "magnetic_order": "antiferromagnetic"}, "notes_on_the_results": {"notes": ["Every transition is moved down by 0.24 eV, which makes the least direct gap 3.70 eV, as in HSE06. The band gap in HSE06 is 3.65 eV, and without phonons nothing is absorbed between the two.", "The transition across r²SCAN+U's least direct gap, at the zone-boundary point k = (0.5, 0, 0), is forbidden or nearly so: its Kane energy 2|p|²/m is under 0.01 eV. No transition at that point up to 3.0 eV higher has a mean Kane energy of 1 eV.", "Direct absorption that is under 1 per μm, but can still matter in a thick piece, begins at the least direct gap of 3.70 eV.", "Some polarisation reaches 1 per μm at 4.77 eV, and each has done so by 6.10 eV. But they don't all reach it at once until 6.40 eV.", "Up to 11 eV, the mean ε₂, smoothed by 0.1 eV, has peaks of 0.52 at 4.9 eV, 0.30 at 5.4 eV, 2.0 at 8.0 eV and 3.6 at 9.5 eV."]}, "run_times": {"this_property": ["HSE06 single point with band energies (12 atoms, 36 k-points, bands at 7 k-points, spin-polarised): 16 s on 16 vCPUs (AMD EPYC).", "PBEsol+U single point (12 atoms, 12 k-points, spin-polarised): 6 s on 4 vCPUs (Intel Xeon).", "HSE06 single point (12 atoms, 36 k-points, spin-polarised): 23 s on 16 vCPUs (AMD EPYC).", "r²SCAN+U single point with independent-particle optics (12 atoms, 200 k-points, 100-point k-mesh for the optics, 105 bands, k·p interpolation between the k-points, spin-polarised): 28 s on 16 vCPUs (AMD EPYC).", "r²SCAN+U single point with independent-particle optics (12 atoms, 200 k-points, 1 k-point for the optics, 34 empty bands, spin-polarised): 26 s on 16 vCPUs (AMD EPYC).", "Together these used 25 vCPU-minutes."]}}